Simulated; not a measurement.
{"formula": "ZnGa2O4", "space_group": "Fd-3m", "property": "Raman spectrum", "method": {"name": "harmonic modes at Γ, from force constants, Born charges and Raman tensors by perturbation theory in r²SCAN, with Placzek's formula for a powder's areas at 532 nm and 300 K, off resonance", "program": "The DFT code, with our own scripts for the modes, their symmetries and their areas", "known_error": "In our tests on 40 insulators, half of 110 measured Raman lines were met within 1.4%, and nine in ten within 7%; the line of largest area was the one that is measured strongest in 8 of 10 crystals (whose spectra we took from memory), and no efficiency was set against a measured one."}, "notes": ["Strongest means of largest area. Widths aren't calculated, and a narrow line may stand taller.", "The remaining notes are on the crystal's structure and ground state.", "The gap in r²SCAN is typically 20 to 30% too narrow, by our tests."], "caution": "The crystal's structure or ground state is in some doubt; see the notes after the results.", "values": {"lines_allowed_by_symmetry": 5, "strongest_line_cm-1": 709, "strongest_line_percent_of_area": 69, "strongest_line_efficiency_1e-9_per_cm_per_sr": 22, "total_efficiency_1e-9_per_cm_per_sr": 31, "lines": [{"frequency_cm-1": 366, "symmetry": "Eg", "area_percent_of_strongest": 2, "kinetic_energy_and_motion": "O 100%; stretches Ga–O"}, {"frequency_cm-1": 463, "symmetry": "T2g", "area_percent_of_strongest": 14, "kinetic_energy_and_motion": "O 95%"}, {"frequency_cm-1": 605, "symmetry": "T2g", "area_percent_of_strongest": 27, "kinetic_energy_and_motion": "O 99%; stretches Ga–O"}, {"frequency_cm-1": 709, "symmetry": "A1g", "area_percent_of_strongest": 100, "kinetic_energy_and_motion": "O 100%; stretches Zn–O and Ga–O"}], "other_lines_cm-1": [183], "optical_modes_by_where_symmetry_allows_them": {"Raman": "A1g + Eg + 3T2g", "infrared": "4T1u", "neither Raman nor infrared": "2A2u + 2Eu + T1g + 2T2u"}, "mean_electronic_permittivity": 3.85}, "measured": ["The measured highest Raman-active phonon that isn't an LO mode is 714 cm⁻¹, by Raman scattering (quoted by Stokey et al., Applied Physics Letters, 2020).", "A measured frequency includes anharmonicity, which a harmonic one leaves out, and a mode that the measurement doesn't see can lie higher.", "Measured: electronic permittivity 3.78 (single crystal, infrared ellipsometry)."], "structure": {"origin_choice": 2, "cell": {"a": 8.328}, "sites": [["Zn", "8a", 0.125, 0.125, 0.125], ["Ga", "16d", 0.5, 0.5, 0.5], ["O", "32e", 0.2616, 0.2616, 0.2616]], "relaxed_in": "r²SCAN", "starting_structure": "a calculated one from the Materials Project"}, "ground_state": {"method": "r²SCAN", "program": "dft", "energy_above_hull_meV_per_atom": 0, "magnetic_order": "none"}, "notes_on_the_results": {"notes": ["Of the 5 lines, 4 are described in full. What is described has about 99% of the area, and takes in every line that has 3% of the strongest one's area or more.", "A separate calculation of its harmonic spectrum, by frozen waves, found no imaginary mode at its own wavevectors.", "The remaining notes are on the crystal's structure and ground state.", "Learned potentials relaxed some other structures of this formula and put them higher, and DFT didn't calculate them, so one may still be lower."]}, "run_times": {"this_property": ["r²SCAN DFPT Γ-point phonons, permittivity and Born charges with their ground state (14 atoms, 4×4×4 k-mesh, 6×6×6 k-mesh for the field's response in a reduced basis): 4.8 min on 16 vCPUs (Intel Xeon).", "r²SCAN DFPT Raman tensors and χ⁽²⁾ with their ground state (14 atoms, 3×3×3 k-mesh, 6×6×6 k-mesh for the field's response in a reduced basis): 4.3 min on 16 vCPUs (AMD EPYC).", "Together these used 2.4 vCPU-hours."]}}